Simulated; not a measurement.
{"formula": "InHf3F15", "space_group": "R-3c", "property": "band gap under pressure", "method": {"name": "r²SCAN, from cells of slightly less and more volume with the shape and atoms relaxed, at 0 K", "program": "dft", "known_error": "In our tests of r²SCAN on nine mostly stiff crystals without moments, the gap's dE/d ln V was on average 1.0 eV from the measured one and its dE/dP 7 meV per GPa, though a soft crystal's error per GPa can be many times that."}, "notes": ["The slopes leave out spin–orbit coupling, which can change them.", "The remaining notes are on the crystal's structure and ground state.", "The gap of a halide in r²SCAN is typically 25 to 35% too narrow, by our tests."], "caution": "Some of these results are doubtful; see the notes after them.", "structure": {"cell": {"a": 12.065, "c": 11.078}, "sites": [["In", "6a", 0, 0, 0.25], ["Hf", "18e", 0.4302, 0, 0.25], ["F", "18e", 0.7125, 0, 0.25], ["F", "36f", 0.0505, 0.4746, 0.6239], ["F", "36f", 0.0764, 0.1594, 0.1382]], "relaxed_in": "r²SCAN", "starting_structure": "a guess, made by putting other elements into another crystal's structure, and relaxing or resizing it with learned potentials"}, "values": {"gap_slope_with_pressure_meV_per_GPa": null, "gap_slope_with_log_volume_eV": null, "least_direct_gap_slope_with_log_volume_eV": null, "hydrostatic_bulk_modulus_GPa": 104}, "ground_state": {"method": "r²SCAN", "program": "dft", "energy_above_hull_meV_per_atom": 0, "band_gap_eV": 7.04, "band_gap_with_spin_orbit_eV": 7.03, "magnetic_order": "none"}, "notes_on_the_results": {"notes": ["With 2% less and more volume (steps of 0.02 in ln V), and the shape and atoms relaxed, the pressure changes by +2.10 and −2.04 GPa, which is a bulk modulus of 104 GPa. Each 1% of volume changes a by 0.40% and c by 0.20%.", "The r²SCAN gap changes by +126 meV when squeezed and by −143 meV when stretched. Those make no single slope. The squeezed side alone gives a dE/d ln V of −6.29 eV and the stretched side −7.15, and neither counts as a result.", "The least direct gap changes by +126 meV when squeezed and by −143 meV when stretched. Those make no single slope. The squeezed side alone gives a dE/d ln V of −6.29 eV and the stretched side −7.15, and neither counts as a result."]}, "run_times": {"this_property": ["r²SCAN relaxation in a fixed cell, 5 runs (38 atoms, 100 k-points): from 17 s (1 step) to 31 s (5 steps) on 16 vCPUs (AMD EPYC), summing to 1.9 min.", "r²SCAN single point with band energies, 3 runs (38 atoms, 3×3×3 k-mesh, bands at 24 k-points): 13 to 15 s each on 16 vCPUs (AMD EPYC), summing to 42 s.", "Together these used 41 vCPU-minutes."]}}